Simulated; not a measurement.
{"formula": "LaHo3S6", "space_group": "P2_1/m", "property": "band gap", "method": {"name": "HSE06, without phonons or spin–orbit coupling", "program": "our DFT code", "known_error": "In our tests on six semiconductors with 4f electrons in the core, HSE06's gap was narrower than the measured one, mostly an edge of absorption, by 0.35 eV on average and by up to 0.6."}, "notes": ["Real 4f levels can lie within the gap, and absorb light below it.", "The remaining notes are on the crystal's structure and ground state.", "Ho is calculated as trivalent, with its 4f electrons held in the core, so their moment and levels are left out. Its PAW file is pslibrary's, regenerated with an added f projector that was set by agreement with VASP."], "values": {"band_gap_eV": 1.82, "gap_type": "direct", "valence_top_at": "Γ", "conduction_bottom_at": "Γ", "least_direct_gap_eV": 1.82}, "structure": {"cell": {"a": 11.066, "b": 3.997, "c": 11.337, "beta": 108.82}, "sites": [["La", "2e", 0.0512, 0.25, 0.1955], ["Ho", "2e", 0.1613, 0.25, 0.588], ["Ho", "2e", 0.4451, 0.25, 0.3334], ["Ho", "2e", 0.6788, 0.25, 0.0012], ["S", "2e", 0.1211, 0.25, 0.9632], ["S", "2e", 0.393, 0.25, 0.5563], ["S", "2e", 0.478, 0.25, 0.111], ["S", "2e", 0.7298, 0.25, 0.7702], ["S", "2e", 0.8017, 0.25, 0.2513], ["S", "2e", 0.9178, 0.25, 0.5916]], "relaxed_in": "r²SCAN", "starting_structure": "a calculated one from the Materials Project"}, "ground_state": {"method": "r²SCAN", "program": "our DFT code", "energy_above_hull_meV_per_atom": 0, "band_gap_eV": 1.37, "magnetic_order_without_4f_moments": "none"}, "run_times": {"this_property": ["Our DFT code, HSE06 single point with band energies (20 atoms, 36 k-points, bands at 3 k-points): 34 min on 32 vCPUs (AMD EPYC)."]}}